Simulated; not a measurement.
{"formula": "Sr2Ir2CuSi3", "space_group": "Amm2", "property": "optical response and colour of a metal", "method": {"name": "r²SCAN", "program": "dft", "known_error": "In our tests on 21 metals, its reflectance near 633 nm missed the measured one by 4 percentage points in the median, but by 19 to 28 in copper, TiN and AuAl₂, and in an earlier test by 38 in VN."}, "notes": ["The spectrum is that of independent particles, without local fields or spin–orbit coupling. The free electrons' damping isn't calculated, but taken as 0.1 eV. The transitions between bands are smeared by 0.1 eV, and their lifetimes, which would smooth peaks and dips, are left out.", "A reflectance is a flat surface's at normal incidence, and the colour is that of its mirror reflection in daylight. They and ε are means over polarisations. The film is free-standing and has that mean ε, and the sunlight is AM1.5G. The sphere is far smaller than the wavelength, and a value for a range is a mean over photon energy.", "The lowest plasmon is taken as the first energy at which ε₁ rises through zero with an ε₂ under 2, or under 5 if that zero is sharp. The strongest peak of energy loss can lie far higher. Over 8 eV ε₁ often grazes zero, so the plasmon can be many eV wide, and another zero could have counted. Its energy hasn't been tested against measurement."], "structure": {"cell": {"a": 4.158, "b": 4.248, "c": 17.134}, "sites": [["Sr", "2a", 0, 0, 0], ["Sr", "2b", 0.5, 0, 0.2019], ["Ir", "2a", 0, 0, 0.3508], ["Ir", "2b", 0.5, 0, 0.8514], ["Cu", "2a", 0, 0, 0.6355], ["Si", "2a", 0, 0, 0.7802], ["Si", "2b", 0.5, 0, 0.4222], ["Si", "2b", 0.5, 0, 0.567]], "relaxed_in": "r²SCAN", "starting_structure": "a calculated one, made by putting other elements into a structure from the Materials Project or the Crystallography Open Database and relaxing it with the learned potential PET-OMat"}, "values": {"unscreened_plasma_energy_of_free_electrons_eV": 2.98, "least_unscreened_plasma_energy_over_polarisations_eV": 2.9, "polarisation_of_plasmon_and_onset": "none, as they are those of the mean ε", "lowest_plasmon_eV": 15.62, "interband_onset_eV": null, "reflectance_percent": {"450 nm": 41, "550 nm": 49, "633 nm": 51, "650 nm": 51}, "permittivity_at_633_nm": {"ε1": 1.7, "ε2": 15}, "interband_ε2": {"0.5 eV": 30, "0.75 eV": 20, "1 eV": 20, "1.25 eV": 21, "1.5 eV": 26, "2 eV": 15, "3 eV": 8.9, "5 eV": 7.0}, "colour_CIELAB": {"L*": 75, "a*": -2, "b*": 8, "C*": 8}, "sunlight_absorbed_by_an_opaque_piece_percent": 50, "daylight_through_a_10_nm_film_percent": 32, "width_of_hyperbolic_range_eV": 0.0, "absorption_of_a_small_sphere_in_water_um2_per_um3": {"400 to 700 nm": 21, "700 to 1350 nm": 4.7}, "mean_interband_ε2_from_800_to_2500_nm": 23}, "ground_state": {"method": "r²SCAN", "program": "dft", "energy_above_hull_meV_per_atom": 38, "magnetic_order": "none"}, "notes_on_the_results": {"notes": ["The free electrons' plasma energy is 2.98 eV (3.1 along a, 2.9 along b and 2.9 along c). The mean ε₁ first rises through zero at 0.71 eV, but with an ε₂ of 24 that is too damped to count as a plasmon. The lowest zero that is sharp, or has little loss, is the plasmon at 15.62 eV.", "Up to 8 eV, the mean ε₂ of the transitions between bands has a local peak of 26 at 1.5 eV. It is already over 1 at 0.3 eV, the lowest energy that is looked at, so no onset is given. A clear window, in which it stays under 1 just above the plasmon, is looked for only where the plasmon lies under 5 eV.", "At 633 nm, by axis, ε is 3.5 + 17i along a, 8.6 + 16i along b and −6.9 + 11i along c. Depending on the polarisation, it reflects 47% along a, 45% along b and 60% along c, a contrast of 15 points.", "The absorption of a small sphere of it in water has no strong, clear peak between 0.5 and 5 eV, but rises to 53 μm² per μm³ by 5 eV. The sphere's plasmon needs ε₁ near −3.5 and a small ε₂.", "From 4.25 eV to 6.04 eV, ε₁ is negative for one polarisation and positive for another, and that is the widest of several such stretches. But to count as hyperbolic it has to be larger in size than ε₂ in both, and no such range is 0.05 eV wide. Within that stretch it comes nearest at 5.24 eV, where ε is −1.8 + 6.3i along a, 0.34 + 8.1i along b and 3.0 + 6.9i along c."]}, "run_times": {"this_property": ["r²SCAN single point with independent-particle optics (8 atoms, 384 k-points, 192-point k-mesh for the optics, 109 bands, k·p interpolation between the k-points): 1.8 min on 4 vCPUs (AMD EPYC)."]}}